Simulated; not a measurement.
{"formula": "Mn2TiSn", "space_group": "P4/mmm", "property": "magnetic ground state among collinear orders", "method": {"name": "r²SCAN", "program": "dft", "known_error": "On metals of V to Ni other than oxides and halides in our tests, it told rightly whether a magnet has a net moment or is an antiferromagnet in 82 of 96, made strong magnets' net moments 14% too large on average, and gave moments to 13 of 22 that have no magnetic order. Its competing phases and elements may have used any of our builds. Put on one zero, their energies agreed within 0.13 meV per atom in nine of ten, but about one magnetic run in fifty ended in another state."}, "notes": ["The moments are spins alone, and a site's is that within a sphere whose radius is about 0.4 of its atom's shortest bond.", "The values with spin–orbit coupling rest on a further run, with no atom moved and the spins started along c. All the others leave it out.", "Moments that are too large can reverse the polarisation's sign, as they do in iron.", "In our tests r²SCAN made most magnetic metals' net moments too large, a few by over half. A weak moment can be several times too large, and even a large one may not be real.", "r²SCAN's large moments on Mn made several metals' volumes over 5% too large in our tests."], "caution": "Some of these results are doubtful; see the notes after them.", "values": {"magnetic_order": "ferrimagnetic", "kind_of_order_is_decided_in_this_method": true, "net_moment_μB_per_formula_unit": 5.05, "magnetisation_T": 0.89, "site_moments_μB": {"Mn": 3.49, "Ti": -1.41, "Sn": -0.08}, "spin_polarisation_at_fermi_level_percent": -33, "with_spin_orbit": {"sizes_of_spin_moments_μB": {"Mn": 3.49, "Ti": 1.41}, "net_spin_moment_μB_per_formula_unit": 5.06}, "without_it_on_the_same_k_points": {"sizes_of_spin_moments_μB": {"Mn": 3.49, "Ti": 1.41}, "net_spin_moment_μB_per_formula_unit": 5.06}, "list_of_orders": [{"order": "the ground state's order (spins opposed in all of the Mn–Ti pairs at 2.81 Å, none of the Mn–Mn pairs at 3.02 Å and none at 3.63 Å)", "energy_meV_per_magnetic_atom": 0}, {"order": "spins opposed in half of the Mn–Ti pairs at 2.81 Å, all of the Mn–Mn pairs at 3.02 Å and none at 3.63 Å (1.0 μB on Ti)", "energy_meV_per_magnetic_atom": 115}, {"order": "spins opposed in none of the Mn–Mn pairs at 3.02 Å and all at 3.63 Å (no moment on Ti)", "energy_meV_per_magnetic_atom": 131}]}, "structure": {"cell": {"a": 4.283, "c": 3.609}, "sites": [["Mn", "2e", 0, 0.5, 0.5], ["Ti", "1a", 0, 0, 0], ["Sn", "1c", 0.5, 0.5, 0]], "relaxed_in": "r²SCAN", "starting_structure": "a calculated one from the Alexandria database"}, "ground_state": {"method": "r²SCAN", "program": "dft", "energy_above_hull_meV_per_atom": 37}, "notes_on_the_results": {"notes": ["By their coarse meshes of k-points, the list's energies can be several meV off.", "The polarisation is averaged over about 0.1 eV, and is negative since it favours the minority spin.", "The crystal lies 37 meV per atom above another structure of this formula, one built by analogy with a form of Fe₂TiSn, in space group Fm-3m.", "Spins are opposed in all of the Mn–Ti pairs at 2.80 Å and in none of the Mn–Mn pairs at 3.03 Å.", "This is the lowest state found from seven collinear starts. The list's distances and energies, per Mn or Ti atom, are from rougher runs with fewer k-points, on the structure relaxed from parallel spins. Some spins of a parallel start turned over by themselves, so there is no relaxed parallel state to compare with. The list leaves out further states, from +137 up."]}}